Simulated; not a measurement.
{"formula": "BaCaMgSbP", "space_group": "Cmc2_1", "property": "point defect", "of": {"defect": "K on Ba's site"}, "method": {"name": "r²SCAN+rVV10 supercell at one k-point, searched from several starting structures in PBEsol, corrected for its size, and set against HSE06's band edges", "program": "VASP 6.6.1, with our DFT code for the band edges and the permittivity, and pydefect 0.10.1 for the correction", "known_error": "Twenty-four acceptors' levels were 0.26 eV from measured ones on average, and mostly too deep; formation energies were 0.5 eV off for Schottky and Frenkel pairs, nearly all in halides, and a like calculation of neutral oxygen vacancies was 0.8 eV off."}, "notes": ["Charges from +1 to −1 were calculated, in a supercell of 50 atoms whose images lie 11.8 Å apart. There, at one mean-value k-point, away from Γ, VASP relaxed ten defect structures with PBEsol, and then, with r²SCAN+rVV10, the best at each charge that the defect held. A relaxation stops, often at its first step in the second functional, once it is predicted to gain under 4 meV more in the first or 8 meV in the second, and that gain is counted. One that runs out of steps may have up to 50 meV left. The size correction (after Kumagai and Oba) uses a static permittivity of 13.8 to 16.6 by axis.", "Only the nearest neighbours are listed, so longer bonds may be left out.", "The remaining notes are on the crystal's structure and ground state.", "Without spin–orbit coupling, a narrow gap in r²SCAN+rVV10 of a compound of Sb, Te, Hg or Tl can be too wide as well as too narrow."], "caution": "Some of these results are doubtful; see the notes after them.", "structure": {"cell": {"a": 4.514, "b": 17.364, "c": 7.668}, "sites": [["Ba", "4a", 0, 0.2166, 0], ["Ca", "4a", 0, 0.0333, 0.3654], ["Mg", "4a", 0, 0.4073, 0.1951], ["Sb", "4a", 0, 0.4344, 0.5741], ["P", "4a", 0, 0.1574, 0.6087]], "relaxed_in": "r²SCAN+rVV10", "starting_structure": "a calculated one from the Open Quantum Materials Database"}, "values": {"host_band_gap_eV": 1.3, "stable_charges": [0, -1], "transition_levels": [{"charges": "0/-1", "above_valence_band_eV": 0.04, "below_conduction_band_eV": 1.26, "kind": "shallow acceptor"}], "formation_energy_with_fermi_level_at_valence_band_top_eV": {"0": 1.4, "-1": 1.44}, "formation_energy_with_fermi_level_in_mid_gap_eV": 0.79, "growth_for_these_energies": {"favours_the_defect": "most", "chemical_potentials_from_elements_at_0_K_eV": {"K": -0.45, "Ba": -1.31}, "in_equilibrium_with": ["the phases into which the crystal would decompose, in its place", "solid BaCaMgP₂ from OQMD", "solid BaCaMgSb₂ (structure by analogy)", "solid Ba₅Sb₄ from the Materials Project", "solid BaCa₂Sb₂ (structure by analogy)", "solid KBaSb from OQMD", "solid CaMg₂P₂ (structure by analogy)"]}}, "ground_state": {"method": "r²SCAN+rVV10", "program": "our DFT code", "energy_above_hull_meV_per_atom": 21, "magnetic_order": "none"}, "notes_on_the_results": {"notes": ["Aligned by the mean electrostatic potential, HSE06's valence-band top lies 0.21 eV below r²SCAN+rVV10's, and its conduction-band bottom 0.09 eV above r²SCAN+rVV10's, whose gap is 1.00 eV with the supercell's settings. These values leave out spin–orbit coupling, which narrows the ground state's gap by 0.08 eV. Unless it is said below, a deep level stays put while those edges move, so its depth changes by that edge's shift.", "The level (0/−1) is shallow: no deeper state of its hole was found by a search that began in PBEsol, and a hydrogen-like model with a calculated band mass of 0.6 free-electron masses binds it by roughly 0.035 eV.", "At a charge of −1, it has 3 P at 3.28 to 3.33 Å, 2 Sb at 3.55 Å and 3 Mg at 3.57 to 3.89 Å, where Ba had 3 P at 3.17 to 3.25 Å, 2 Sb at 3.51 Å and 3 Mg at 3.63 to 3.90 Å.", "These energies put the crystal 21 meV per atom above its competing phases of other formulas, which is within the functional's error, so it is taken as level with them, which narrows the chemical potentials' range or fixes them.", "With the Fermi level at the valence-band top, the formation energy is 4.08 eV at a charge of +1. By these runs that charge is never stable, and in a larger cell the defect may not keep it."]}, "run_times": {"this_property": ["Our DFT code, r²SCAN single point, 2 runs (10 atoms): 9 s (36 k-points) and 18 s (160 k-points) on 4 vCPUs (AMD EPYC).", "Our DFT code, r²SCAN single point with band energies, 2 runs (10 atoms, 36 k-points): 15 s (bands at 17 k-points) and 26 s (bands at 62 k-points) on 4 vCPUs (AMD EPYC).", "Our DFT code, HSE06 single point with band energies (10 atoms, 48 k-points, bands at 1 k-point): 1.9 min on 16 vCPUs (Intel Xeon).", "Our DFT code, r²SCAN single point with band energies (10 atoms, 80 k-points, bands at 4 k-points): 23 s on 4 vCPUs (Intel Xeon).", "Our DFT code, r²SCAN DFPT Γ-point phonons, permittivity and Born charges with their ground state (10 atoms, 80 k-points, 270-point k-mesh for the density and further k-points of its own for the field's response): 2.5 min on 16 vCPUs (Intel Xeon).", "pydefect, finite-size charge corrections, 9 runs: 1 to 3 s each on 4 vCPUs (AMD EPYC), summing to 18 s.", "Its runs, timed or not, include those on the perfect crystal, and any on an element, but not those behind its hull of competing phases."]}}